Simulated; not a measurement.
{"film": "amorphous In–Ga–Zn oxide (In:Ga:Zn = 3:1:1)", "defect": "an oxygen vacancy", "method": "Plane-wave PAW DFT in VASP 6.6.1, with the potentials In_d, Ga_d_GW, Zn, O and H, at 450 eV, in a periodic amorphous cell of about 72 metal atoms, made self-consistent at the one k-point (¼, ¼, ¼). Each run begins with a rough one in PBEsol, which in a charged cell gives a BRMIX warning, as it starts from neutral atoms. Every run is a single point at a structure that r²SCAN relaxed in our DFT code, in a cell that a learned potential had quenched. A defect's structure is a minimum from a search about one site. It needn't be the lowest there, nor its charge the stable one. The cell has one defect for about 100 O, and a uniform background cancels any charge. Its O are matched to the perfect film's by the least movement, which also names any vacant site, and a distance from the defect is from the nearest of that site and its H. r²SCAN and LAK are meta-GGAs, and HSE06 is a screened hybrid. A shift is a core electron's binding energy, as XPS sees it, less its element's mean in the perfect cell. An initial-state shift has no hole, and is that of the depth of r²SCAN's 1s level, for the metals too. A shift with the hole comes from the cost in total energy of taking an electron from one atom's O 1s, In 3d, Ga 2p or Zn 2p shell and out of the cell, while the valence electrons relax, without spin, and the atoms and the other core electrons are held. That cost less the 1s level's depth is set against its mean over eight O, or two atoms of that metal, drawn at random from the perfect cell, and the difference is added to the initial-state shift. A defect's cell is aligned with the perfect one on the levels of the half of the atoms that lie furthest from the defect. The atoms described are any hydroxyl's O, the nearest metal to any H on metal and, where electrons are trapped, the nearby metal or pair of metals whose spheres gain most s electrons in r²SCAN. Beside an H, those must also match the metals that hold the electrons in our DFT code. If that leaves no O or no metal, the most changed one is added, which is that within 4 Å whose 1s level the defect moves most, up or down. In, Ga and Zn count as bonded to O within 2.65, 2.35 and 2.5 Å, and to H within 2.45, 2.2 and 2.25, and H to O within 1.3.", "film's_making": "The film is modelled by 8 cubic, periodic and stoichiometric cells of 168 atoms, with no surface and no hydrogen of their own. A learned potential cooled each from a melt, at 10 K/ps from 1,900 to 700 K, at no pressure. r²SCAN relaxed the cells to zero pressure, though a cube keeps a shear stress of about 1 GPa, and aged them: it put a vacancy (neutral, and +2) or a proton at each O, or a hydride beside each metal atom, relaxed, undid that and relaxed again, and kept any form that was over 0.04 eV lower with no O–O or metal–metal bond. A wider search can still find lower ones. A sputtered or ALD film isn't made so, and its structure may differ.", "known_errors": "An initial-state shift can have the wrong sign beside a defect: in our first 450 or so defects, r²SCAN's hole added 0.4 to 1.0 eV at a hydroxyl, and took 0.3 to 1.0 eV from a metal with trapped electrons, 0.2 ± 0.1 from a hydride's metal and 0.1 ± 0.2 from an O beside a vacancy. Beside a charged defect that was alone, with no free carriers, the shifts would be roughly 0.2 eV higher for each positive charge and lower for each negative one, which can be 100% of them, and that isn't added. The few drawn atoms leave the zero of the shifts with a hole unsure by about 0.04 eV, or 8% of a shift of 0.5 eV. In five defects' cells, a cutoff of 600 eV or four k-points moved r²SCAN's shifts by at most 0.01 eV, or 2% of their mean size. Between gases, such shifts were within about 5% of those of PySCF with all electrons, though each metal had only two or three gases. No larger cell was tried, and no second code has repeated a film.", "lab_check": "Against hydroxyls' measured O 1s shifts in eight crystalline hydroxides and oxyhydroxides, r²SCAN's were 14% (0.16 eV) off on average, mostly too small, which passes our bar of 25%. LAK's and HSE06's were 12% off. In amorphous InGaZnO₄, ZnGa₂O₄ and ZnAl₂O₄, seven separations of O 1s from a metal's line, less the same in that metal's own oxide, were 92% (0.23 eV) off in r²SCAN, which misses that bar, though the sources themselves scatter by 0.1 to 0.3 eV. The shifts of metal–metal bonds in GaSe and InSe had the right sign and were 33% too small, but are too few for a test. No shift at a vacancy or a hydride was checked.", "series": "XPS shifts: oxygen vacancies in amorphous In–Ga–Zn oxide (In:Ga:Zn = 3:1:1)", "cell": {"name": "cell 1, site 127, from a later search", "atoms_with_no_defect": "In42 Ga14 Zn14 O98", "side_Å": 13.01, "film's_density_g/cm³": 6.27}, "charge": "0", "metals_about_the_vacant_site_in_the_perfect_film": "InGa2", "atoms_within_4_Å_of_the_defect_or_described_below,_by_their_numbers_in_this_cell,_xyz_in_Å": "the vacant site: 0.00 0.00 0.00; In 5: -0.41 -1.47 0.01; Ga 46: 1.56 0.30 0.04; O 127: 0.81 2.06 -0.80; Ga 51: -0.67 1.52 -1.78; O 120: -2.21 1.15 -0.89; Zn 60: -2.30 0.85 1.03; O 148: -2.36 -1.11 0.80; O 160: -0.02 0.17 -2.83; O 115: -0.91 1.88 1.94; O 126: 1.97 1.41 1.53; O 139: 2.45 -1.61 0.72; O 90: 2.78 0.05 -1.39; O 81: -1.56 -2.12 -1.71; In 15: 0.50 3.19 1.03; In 13: 0.49 1.09 3.27; In 16: -3.24 -0.70 -1.20; O 163: 0.03 -3.56 0.17; O 94: 1.55 -0.72 3.57; In 17: 1.98 0.16 -3.44", "atoms": [{"line": "O 1s of atom 127", "is": "the most changed O within 4 Å", "neighbours_(and_how_many_O_each_metal_has)": "Ga at 1.86 Å (4 O), Ga at 2.09 Å (4 O), In at 2.17 Å (6 O), In at 2.33 Å (6 O)", "from_the_defect_Å": 2.36, "in_the_perfect_film": "Ga at 1.91 Å (5 O), Ga at 2.08 Å (5 O), In at 2.18 Å (6 O), In at 2.19 Å (6 O)", "moved_from_there_Å": 0.18, "initial-state_shift_in_r²SCAN_eV": 0.57, "of_which_the_change_from_the_perfect_film_eV": 0.37, "shift_with_the_hole_eV": {"r²SCAN": 0.54, "LAK": 0.53, "HSE06": 0.54}}, {"line": "In 3d of atom 5", "is": "a metal with a share of the trapped electrons", "neighbours": "O at 2.14, 2.14 and 2.17 Å; nearest metal Ga at 2.65 Å", "from_the_defect_Å": 1.52, "in_the_perfect_film": "O at 2.02, 2.07, 2.08, 2.21 and 2.24 Å; nearest metal In at 3.16 Å", "moved_from_there_Å": 0.6, "s_electrons_gained_in_r²SCAN": 0.16, "initial-state_shift_in_r²SCAN_eV": 0.48, "of_which_the_change_from_the_perfect_film_eV": 0.57, "shift_with_the_hole_eV": {"r²SCAN": -0.04, "LAK": -0.03, "HSE06": -0.05}}, {"line": "Ga 2p of atom 46", "is": "a metal with a share of the trapped electrons", "neighbours": "O at 1.90, 1.91, 2.09 and 2.21 Å; nearest metal In at 2.65 Å", "from_the_defect_Å": 1.59, "in_the_perfect_film": "O at 1.82, 1.88, 1.89, 2.08 and 2.12 Å; nearest metal Ga at 2.95 Å", "moved_from_there_Å": 0.26, "s_electrons_gained_in_r²SCAN": 0.07, "initial-state_shift_in_r²SCAN_eV": 0.6, "of_which_the_change_from_the_perfect_film_eV": 0.45, "shift_with_the_hole_eV": {"r²SCAN": 0.14, "LAK": 0.12, "HSE06": 0.15}}], "other_atoms_within_4_Å": {"columns": "the atom (and its neighbours), its distance from the defect in Å, its initial-state shift in r²SCAN, and the change in that from the perfect film, in eV", "rows": ["Ga 51 (4 O, was 5 O) 2.44 0.02 0.20", "O 120 (InGaZn) 2.64 -0.04 0.27", "Zn 60 (4 O) 2.66 0.06 0.21", "O 148 (In2GaZn) 2.73 -0.14 0.06", "O 160 (In2Ga) 2.83 -0.18 0.24", "O 115 (In2Zn2) 2.85 0.64 0.11", "O 126 (In2GaZn) 2.87 0.41 0.04", "O 139 (In2Ga2) 3.02 0.23 -0.33", "O 90 (In3Ga) 3.11 0.31 -0.04", "O 81 (In4) 3.14 0.07 0.33", "In 15 (6 O) 3.39 0.12 0.10", "In 13 (5 O) 3.48 0.41 -0.04", "In 16 (6 O) 3.53 0.07 0.14", "O 163 (In4) 3.56 0.33 0.17", "O 94 (In2GaZn) 3.96 0.56 -0.26", "In 17 (6 O) 3.97 -0.33 0.11"]}, "initial-state_shifts_in_r²SCAN_of_the_cell's_97_O": {"mean_change_from_the_perfect_film_of_the_11_within_4_Å_eV": 0.08, "greatest_eV": {"here": 0.96, "at_the_same_sites_in_the_perfect_film": 0.86}, "number_over_+0.8_eV": {"here": 3, "at_the_same_sites_in_the_perfect_film": 3}}, "mean_seconds_for_one_hole_on_16_vCPUs,_with_the_last_two_starting_from_r²SCAN's_orbitals": {"the start in PBEsol": 263, "r²SCAN": 387, "LAK": 449, "HSE06": 2849}, "run_times": ["r²SCAN ground state, with core levels and field gradients, in VASP, 2 runs (167 to 168 atoms): 529 to 699 s each on 16 vCPUs (Intel Xeon).", "single points with a core hole in r²SCAN, then LAK, then HSE06, in VASP, 3 runs (167 atoms): 3,526 to 4,500 s each on 16 vCPUs (AMD EPYC, Intel Xeon).", "LAK ground state, with core levels and field gradients, in VASP (167 atoms): 1,040 s on 16 vCPUs (AMD EPYC).", "HSE06 ground state, with core levels and field gradients, in VASP (167 atoms): 2,701 s on 16 vCPUs (AMD EPYC)."]}